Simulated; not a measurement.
{"formula": "Na3Mg2SbO6", "space_group": "C2/m", "property": "spin–orbit splittings at the band edges", "method": {"name": "r²SCAN with spin–orbit coupling", "program": "dft", "known_error": "In our tests on 11 semiconductors with no atom heavier than tellurium, r²SCAN's split-off energies were typically 5% under the measured ones (in Carrier and Wei, arXiv:cond-mat/0403409), while its gaps are usually too narrow, and its spin splittings have had only one test against measurement (Sakano et al., arXiv:1205.3005)."}, "notes": ["The bands, and so the gap, were made self-consistent with spin–orbit coupling, with no atom moved.", "The crystal has an inversion, which with time reversal keeps every level twofold, so no band's spins are split.", "Coordinates of k are in the reciprocal axes of the conventional cell.", "The remaining notes are on the crystal's structure and ground state.", "The gap in r²SCAN is typically 20 to 30% too narrow, by our tests."], "structure": {"cell": {"a": 5.326, "b": 9.219, "c": 5.652, "beta": 108.37}, "sites": [["Na", "2a", 0, 0, 0], ["Na", "4g", 0, 0.328, 0], ["Mg", "4h", 0, 0.1663, 0.5], ["Sb", "2d", 0, 0.5, 0.5], ["O", "4i", 0.2512, 0, 0.7028], ["O", "8j", 0.2265, 0.3413, 0.7038]], "relaxed_in": "r²SCAN", "starting_structure": "a calculated one, made by putting other elements into a structure from the Materials Project or the Crystallography Open Database and relaxing it with the learned potential PET-OMat"}, "values": {"r²SCAN_gap_without_the_coupling_eV": 4.1, "r²SCAN_gap_with_the_coupling_eV": 4.1, "valence_top_at": "near k = (0.37, 0.4, −0.13)", "conduction_bottom_at": "Γ", "valence_spin_splitting_meV": 0, "valence_spin_splitting_coefficient_α_eV_Å": 0, "conduction_spin_splitting_meV": 0, "conduction_spin_splitting_coefficient_α_eV_Å": 0}, "ground_state": {"method": "r²SCAN", "program": "dft", "energy_above_hull_meV_per_atom": 0, "magnetic_order": "none"}, "notes_on_the_results": {"notes": ["Without the coupling, neither edge is a threefold level that lies clear of the other bands, so no split-off energy is given."]}, "run_times": {"this_property": ["r²SCAN+SOC single point with band energies (12 atoms, 84 k-points, with a search for the band edges over many further k-points): 19 s on 16 vCPUs (Intel Xeon)."]}}